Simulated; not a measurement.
{"formula": "YHfRu2", "space_group": "P4/mmm", "property": "surface energy and work function", "of": {"face": "(1 1 0)", "termination": "YHfRu2, with YHfRu2 at 2.32 Å beneath it as cut"}, "method": {"name": "r²SCAN on a slab", "program": "dft", "known_error": "In our r²SCAN tests, work functions were 0.2 eV too low on average and up to 0.7 (37 faces of 16 crystals), and five elements' mean surface energies within 21% of measurement; compounds' are untested."}, "notes": ["The surface stress is rough: in our test on one face of a metal, it went from 0.8 to 1.9 N/m with the mesh and the thickness.", "The slab is bare and stoichiometric. A learned potential (PET-OMat) chose its cut and starting positions, from which r²SCAN relaxed it. A reconstruction may have been missed, and no other thickness was tried.", "The values leave out spin–orbit coupling."], "caution": "The crystal's structure or ground state is in some doubt; see the notes after the results.", "structure": {"cell": {"a": 3.288, "c": 6.701}, "sites": [["Y", "1a", 0, 0, 0], ["Hf", "1b", 0, 0, 0.5], ["Ru", "2h", 0.5, 0.5, 0.2706]], "relaxed_in": "r²SCAN", "starting_structure": "a calculated one from the Alexandria database", "slab": {"atoms": 28, "thickness_A": 16.3, "surface_cell": {"a": 4.65, "b": 6.7, "gamma": 90.0}}}, "values": {"surface_energy_J_per_m2": 2.03, "work_function_eV": 3.84, "tensile_surface_stress_averaged_over_directions_N_per_m": 2.5, "outer_atoms_move_out_from_slab_middle_A": {"Y": 0.27, "Hf": -0.19, "Ru": -0.12}}, "ground_state": {"method": "r²SCAN", "program": "dft", "energy_above_hull_meV_per_atom": 6, "magnetic_order": "none"}, "notes_on_the_results": {"notes": ["The cut breaks 12.8 Hf–Ru (2.79 Å), 12.8 Ru–Ru (3.29 Å), 12.8 Y–Ru (2.95 Å), 6.4 Hf–Hf (3.29 Å) and 6.4 Y–Y (3.29 Å) bonds per nm², for the two new faces together.", "The remaining notes are on the crystal's structure and ground state.", "Learned potentials relaxed some other structures of this formula and put them higher, and DFT didn't calculate them, so one may still be lower."]}, "run_times": {"this_property": ["The learned potential PET-OMat, first guess at the structure, which DFT may not use (4 atoms): 11 s on 4 vCPUs (AMD EPYC).", "The learned potential PET-OMat, screening and relaxations of candidate slabs, 3 runs (at most 112 atoms): from 16 s (1 face) to 2.2 min (14 faces) on 16 vCPUs (AMD EPYC), summing to 3.2 min.", "r²SCAN relaxation in a fixed cell, 5 runs (cell with vacuum): from 14 s (16 atoms, 64 k-points, 4 steps) to 91 s (40 atoms, 33 k-points, 7 steps) on 16 vCPUs, summing to 3.9 min.", "r²SCAN relaxation in a fixed cell (8 atoms, 121 k-points, cell with vacuum, 4 steps): 55 s on 4 vCPUs (Intel Xeon).", "r²SCAN single point, 4 runs (cell with vacuum): from 31 s (20 atoms, 153 k-points) to 93 s (40 atoms, 85 k-points) on 16 vCPUs (AMD EPYC), summing to 3.1 min.", "r²SCAN single point, 7 runs: from 42 s (4 atoms, 2,890 k-points) to 2.3 min (8 atoms, 1,700 k-points) on 4 vCPUs (Intel Xeon), summing to 10 min.", "Together these used 3.5 vCPU-hours.", "These runs were for 6 cuts of its faces together."]}}